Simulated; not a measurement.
{"formula": "Sr2Ni5Ge4", "space_group": "Fmmm", "property": "Bader charges", "method": {"name": "r²SCAN, with Bader's analysis of the density", "program": "our DFT code", "known_error": "In our tests on over 100 crystals, our DFT code's and VASP's mean charges of an element differed by 0.01 e in the median, and by about 0.3 e at most, in perchlorates, where our DFT code's match a calculation with all the electrons."}, "notes": ["A Bader charge is not an oxidation state: in a salt it's usually smaller, and in an alloy it also counts how the atoms share the space.", "Our own script averages the atoms' charges, and gives any maximum of the density on a bond between two like atoms of a non-metal or metalloid to those atoms.", "Electrons between the atoms, as in an electride, count as an atom's unless the density has a maximum there."], "caution": "The crystal's structure or ground state is in some doubt; see the notes after the results.", "structure": {"cell": {"a": 5.545, "b": 10.107, "c": 13.495}, "sites": [["Sr", "8i", 0, 0, 0.3614], ["Ni", "4a", 0, 0, 0], ["Ni", "8e", 0.25, 0.25, 0], ["Ni", "8f", 0.25, 0.25, 0.25], ["Ge", "16m", 0, 0.161, 0.1265]], "relaxed_in": "r²SCAN", "starting_structure": "a calculated one from the Alexandria database"}, "values": {"mean_charges_e": {"Sr": 1.38, "Ni": -0.34, "Ge": -0.27}, "mean_basin_volumes_Å3": {"Sr": 18.4, "Ni": 15.5, "Ge": 18.7}}, "ground_state": {"method": "r²SCAN", "program": "our DFT code", "energy_above_hull_meV_per_atom": 69, "magnetic_order": "none"}, "notes_on_the_results": {"notes": ["The remaining notes are on the crystal's structure and ground state.", "Another structure of this formula, one built by analogy with a form of Ba₂Ni₅Ge₄, in space group C2/m, lies 63 meV per atom below the crystal."]}, "run_times": {"this_property": ["Our DFT code, r²SCAN single point with Bader charges (11 atoms, 480 k-points): 96 s on 4 vCPUs (Intel Xeon)."]}}